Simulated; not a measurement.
{"formula": "Ba5PdAu4", "space_group": "P4/mmm", "property": "Bader charges", "method": {"name": "r²SCAN, with Bader's analysis of the density", "program": "our DFT code", "known_error": "In our tests on over 100 crystals, our DFT code's and VASP's mean charges of an element differed by 0.01 e in the median, and by about 0.3 e at most, in perchlorates, where our DFT code's match a calculation with all the electrons."}, "notes": ["A Bader charge is not an oxidation state: in a salt it's usually smaller, and in an alloy it also counts how the atoms share the space.", "Our own script averages the atoms' charges, and gives any maximum of the density on a bond between two like atoms of a non-metal or metalloid to those atoms.", "Electrons between the atoms, as in an electride, count as an atom's unless the density has a maximum there.", "The values leave out spin–orbit coupling."], "values": {"mean_charges_e": {"Ba": 1.22, "Pd": -1.26, "Au": -1.21}, "mean_basin_volumes_Å3": {"Ba": 27.1, "Pd": 32.8, "Au": 35.6}}, "structure": {"cell": {"a": 3.963, "c": 19.763}, "sites": [["Ba", "1a", 0, 0, 0], ["Ba", "2g", 0, 0, 0.2026], ["Ba", "2g", 0, 0, 0.4052], ["Pd", "1d", 0.5, 0.5, 0.5], ["Au", "2h", 0.5, 0.5, 0.1011], ["Au", "2h", 0.5, 0.5, 0.3024]], "relaxed_in": "r²SCAN", "starting_structure": "a calculated one from the Alexandria database"}, "ground_state": {"method": "r²SCAN", "program": "our DFT code", "energy_above_hull_meV_per_atom": 33, "magnetic_order": "none"}, "run_times": {"this_property": ["Our DFT code, r²SCAN single point with Bader charges (10 atoms, 324 k-points): 33 s on 4 vCPUs (AMD EPYC)."]}}